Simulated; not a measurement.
{"formula": "Pb4ZrTi3O12", "space_group": "I4mm", "property": "quasiparticle band gap", "method": {"name": "G₀W₀ from r²SCAN with the DFT code's correction for the incomplete basis, without phonons or spin–orbit coupling, but for the values that name the coupling", "program": "The DFT code, with the basis correction from", "known_error": "In our tests on 28 compounds of Ti, V or Cr, G₀W₀ from r²SCAN with the basis correction and the self-energy's diagonal alone missed 9 measured band gaps by 0.3 eV on average (by 6% in the median) and by 0.9 at worst, and was too wide in 7 and too narrow in 2. It lay from 0.27 eV below to 2.61 eV above the 19 measured optical gaps, which excitons can lower, and differed from them by 32% in the median. Spin–orbit coupling was included in 24 of those tests."}, "notes": ["Whether the gap is direct is left open, since the calculated cell is nearly 4 copies of a smaller one, whose bands it folds together.", "For the gap with spin–orbit coupling, each band edge is moved as the coupling moves it in r²SCAN.", "Excitons absorb light below this gap: by some tens of meV in a covalent semiconductor, by up to several tenths of an eV in an oxide, and by 1 to 4 eV where molecular ions or separate groups, such as NO₂⁻ or VO₄³⁻, hold them."], "values": {"band_gap_eV": 3.6, "gap_type": null, "least_direct_gap_eV": null, "numerical_error_eV": 0.25, "quasiparticle_weight_at_valence_top": 0.77, "quasiparticle_weight_at_conduction_bottom": 0.74, "gap_between_the_same_states_in_r²SCAN_eV": 2.42, "gap_between_the_same_states_with_bare_exchange_eV": null, "band_gap_with_spin_orbit_eV": 3.58}, "structure": {"cell": {"a": 7.869, "c": 8.669}, "sites": [["Pb", "8c", 0.241, 0.241, 0], ["Zr", "2a", 0, 0, 0.2853], ["Ti", "2a", 0, 0, 0.7703], ["Ti", "4b", 0, 0.5, 0.2744], ["O", "2a", 0, 0, 0.0594], ["O", "2a", 0, 0, 0.5675], ["O", "4b", 0, 0.5, 0.0734], ["O", "8d", 0.2482, 0, 0.8185], ["O", "8d", 0.2601, 0, 0.3261]], "relaxed_in": "r²SCAN", "starting_structure": "an ordered model of a disordered alloy, made by putting other elements into a structure from the Materials Project or the Crystallography Open Database and relaxing it with the learned potential PET-OMat"}, "ground_state": {"method": "r²SCAN", "program": "dft", "energy_above_hull_meV_per_atom": 17, "band_gap_eV": 2.42, "band_gap_with_spin_orbit_eV": 2.4, "magnetic_order": "none"}, "notes_on_the_results": {"notes": ["On 27 k-points, with the screening and the empty bands cut off at 100 eV, G₀W₀'s gap is an unconverged 3.65 eV between the final edge states. Extrapolating the mesh, from 8 and 27 points, changes that by 0.00 eV. The DFT code's own correction for the incomplete basis, taken from two further runs on that finer mesh, one without it and one with it and with the program's own choice of bands and screening cutoff, changes it by −0.05 eV. An edge lies between the mesh's points, where the correction is interpolated. The numerical error is about ±0.25 eV, mostly from the basis. The basis's share of that error isn't measured for this crystal, but is taken as 40% of the correction, and at least 0.25 eV.", "An edge lies at a k-point that only the coarser mesh has, so the gap with bare exchange isn't given.", "The compact d levels of Ti converge very slowly with the basis in GW, so where they form a band edge, the gap rests on the DFT code's correction for that basis, and may be off by a few tenths of an eV. Its accuracy isn't established for Ti, where the error may be larger.", "As is usual, this G₀W₀ takes only the self-energy's diagonal, and linearises the quasiparticle equation. The weights Z are from the runs without the basis correction.", "The DFT code gives the quasiparticle levels and their correction for the basis, and our own scripts extrapolate them in k-points and interpolate them onto a denser mesh of k-points."]}, "run_times": {"this_property": ["G₀W₀@r²SCAN quasiparticle energies with their ground state (20 atoms, 2×2×2 k-mesh, 697 bands, 100 eV screening cutoff): 20 s on 4 vCPUs (AMD EPYC).", "G₀W₀@r²SCAN quasiparticle energies with their ground state (20 atoms, 3×3×3 k-mesh, 697 bands, 100 eV screening cutoff): 36 s on 16 vCPUs (AMD EPYC).", "r²SCAN single point with band energies, 2 runs (20 atoms, 32 k-points): 10 s (bands at 1 k-point) and 20 s (bands at 5 k-points) on 4 vCPUs.", "G₀W₀@r²SCAN quasiparticle energies without the basis correction, with their ground state (20 atoms, 3×3×3 k-mesh, 697 bands, 100 eV screening cutoff): 99 s on 4 vCPUs (Intel Xeon).", "G₀W₀@r²SCAN quasiparticle energies with the basis correction, with their ground state (20 atoms, 3×3×3 k-mesh, 482 bands, 100 eV screening cutoff): 77 s on 4 vCPUs (Intel Xeon).", "r²SCAN+SOC single point with band energies (20 atoms, 32 k-points, with a search for the band edges over many further k-points): 36 s on 16 vCPUs (AMD EPYC).", "Together these used 34 vCPU-minutes."]}}